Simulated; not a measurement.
{"material": "amorphous Si₁O₀.₄₄N₁.₀₄ on 4H-SiC", "family": "amorphous insulators on GaN and silicon carbide", "design": {"channel": "4H-SiC", "host": "Si", "guest": "Si", "share": 0.4, "nitrogen": 0.7}, "what": "one periodic stack of amorphous Si₁O₀.₄₄N₁.₀₄ and 4H-SiC(0001), with two interfaces", "formula": "C120H24N58O25Si170", "method": "Quenched from the melt with the learned potential PET-MAD, and partly relaxed in r²SCAN with the channel's inner planes held. The barriers use this stack's line-up, HSE06 edges for the channel, and dielectric-dependent PBE0 edges for the vibrating glass. The channel is two mirrored halves, whose backs are capped with hydrogen and face each other across a gap.", "check_against_measurements": {"summary": "Barriers for holes were compared with 18 photoemission values from three groups, mostly of simple oxides on GaN. A change of insulator within one group's values was 0.63 eV off, against 1.03 eV for predicting no change, but among the metal oxides alone it was hardly better than predicting no change. Barriers for electrons failed the same check (1.6 eV off, no better than no change), and oxynitrides, the interface's own dipole and the other properties are unchecked.", "properties": {"barrier for holes": {"bar": "missed, with an error in a change of 0.63 eV, where 0.5 was allowed and predicting no change gives 1.03", "least_change_taken_as_resolved": "0.65 eV"}}, "failed": {"barrier for electrons": "an error in a change of 1.63 eV, against a bar of 0.50 and 1.60 for predicting no change"}}, "known_limit": "Against 12 measured cases on GaN and SiC, ten of this method's conduction edges were within about 0.8 eV, as often high as low. MgO's was about 3 eV too low, and that of an oxide of Al and Ti 1.5 eV too high. So a change in the barrier for electrons between insulators was no better than predicting none.", "caveats": ["By our own rule, a cell is partly crystallised if its cations' strongest Bragg peak is over half a perfect crystal's. Glassy ones have 0.15 to 0.4 of it, and some lie between.", "The hybrid's gaps of these glasses can miss those of real films by about 2 eV either way. Silica's is 9.9 eV against a measured 8.9 (Afanas'ev and Stesmans, 2000), and MgO's barriers on GaN are 2.3 eV for holes and 0.1 for electrons, against a measured 1.2 and 2.8 (Supardan and colleagues, 2019)."], "quench_ps": 13.8, "partly_crystallised": false, "strongest_bragg_peak_of_the_cations": 0.201, "barriers_ev": {"electrons": 2.853, "holes": -0.201}, "r2scan_gap_at_one_k_point_ev": 0.711, "largest_force_left_ev_angstrom": 0.106, "structure_from_learned_potential": {"lattice_angstrom": [[9.228, 5.328, 0.0], [-9.228, 5.328, 0.0], [0.0, 0.0, 46.234]], "sites_fractional": [["Si", 0.9937, 0.5036, 0.5938], ["Si", 0.16, 0.8342, 0.5921], ["Si", 0.002, 0.0073, 0.5925], ["Si", 0.1693, 0.3461, 0.5931], ["Si", 0.3309, 0.6709, 0.5966], ["Si", 0.3333, 0.1677, 0.59], ["Si", 0.5056, 0.5092, 0.5961], ["Si", 0.6684, 0.8335, 0.5929], ["Si", 0.4956, 0.995, 0.5911], ["Si", 0.6643, 0.3317, 0.5913], ["Si", 0.8286, 0.6702, 0.5927], ["Si", 0.8358, 0.1697, 0.5927], ["C", 0.1638, 0.6677, 0.5808], ["C", 0.3294, 0.9989, 0.5778], ["C", 0.1685, 0.1755, 0.5796], ["C", 0.3349, 0.5068, 0.5814], ["C", 0.4979, 0.8302, 0.5802], ["C", 0.4987, 0.3359, 0.5799], ["C", 0.6669, 0.6699, 0.5781], ["C", 0.8344, 0.0036, 0.5798], ["C", 0.6662, 0.1643, 0.5786], ["C", 0.83, 0.5021, 0.5792], ["C", 0.9969, 0.8379, 0.5787], ["C", 0.0006, 0.3396, 0.5795], ["Si", 0.1662, 0.6664, 0.539], ["Si", 0.3324, 0.9994, 0.5375], ["Si", 0.1671, 0.1687, 0.538], ["Si", 0.3338, 0.5017, 0.5393], ["Si", 0.4991, 0.8317, 0.5387], ["Si", 0.5, 0.3345, 0.5384], ["Si", 0.6667, 0.6669, 0.5382], ["Si", 0.8333, 0.0001, 0.5384], ["Si", 0.6669, 0.1659, 0.538], ["Si", 0.8329, 0.5006, 0.5383], ["Si", 0.9989, 0.8341, 0.5381], ["Si", 0.0004, 0.3351, 0.5383], ["C", 0.1667, 0.5, 0.5248], ["C", 0.3333, 0.8333, 0.5248], ["C", 0.1667, 1.0, 0.5248], ["C", 0.3333, 0.3333, 0.5248], ["C", 0.5, 0.6667, 0.5248], ["C", 0.5, 0.1667, 0.5248], ["C", 0.6667, 0.5, 0.5248], ["C", 0.8333, 0.8333, 0.5248], ["C", 0.6667, 1.0, 0.5248], ["C", 0.8333, 0.3333, 0.5248], ["C", 0.0, 0.6667, 0.5248], ["C", 0.0, 0.1667, 0.5248], ["Si", 0.1667, 0.5, 0.4838], ["Si", 0.3333, 0.8333, 0.4838], ["Si", 0.1667, 1.0, 0.4838], ["Si", 0.3333, 0.3333, 0.4838], ["Si", 0.5, 0.6667, 0.4838], ["Si", 0.5, 0.1667, 0.4838], ["Si", 0.6667, 0.5, 0.4838], ["Si", 0.8333, 0.8333, 0.4838], ["Si", 0.6667, 1.0, 0.4838], ["Si", 0.8333, 0.3333, 0.4838], ["Si", 0.0, 0.6667, 0.4838], ["Si", 0.0, 0.1667, 0.4838], ["C", 0.1667, 0.6667, 0.4702], ["C", 0.3333, 0.0, 0.4702], ["C", 0.1667, 0.1667, 0.4702], ["C", 0.3333, 0.5, 0.4702], ["C", 0.5, 0.8333, 0.4702], ["C", 0.5, 0.3333, 0.4702], ["C", 0.6667, 0.6667, 0.4702], ["C", 0.8333, 0.0, 0.4702], ["C", 0.6667, 0.1667, 0.4702], ["C", 0.8333, 0.5, 0.4702], ["C", 0.0, 0.8333, 0.4702], ["C", 0.0, 0.3333, 0.4702], ["Si", 0.1667, 0.6667, 0.4293], ["Si", 0.3333, 0.0, 0.4293], ["Si", 0.1667, 0.1667, 0.4293], ["Si", 0.3333, 0.5, 0.4293], ["Si", 0.5, 0.8333, 0.4293], ["Si", 0.5, 0.3333, 0.4293], ["Si", 0.6667, 0.6667, 0.4293], ["Si", 0.8333, 0.0, 0.4293], ["Si", 0.6667, 0.1667, 0.4293], ["Si", 0.8333, 0.5, 0.4293], ["Si", 0.0, 0.8333, 0.4293], ["Si", 0.0, 0.3333, 0.4293], ["C", 1.0, 0.5, 0.4159], ["C", 0.1667, 0.8333, 0.4159], ["C", 0.0, 0.0, 0.4159], ["C", 0.1667, 0.3333, 0.4159], ["C", 0.3333, 0.6667, 0.4159], ["C", 0.3333, 0.1667, 0.4159], ["C", 0.5, 0.5, 0.4159], ["C", 0.6667, 0.8333, 0.4159], ["C", 0.5, 1.0, 0.4159], ["C", 0.6667, 0.3333, 0.4159], ["C", 0.8333, 0.6667, 0.4159], ["C", 0.8333, 0.1667, 0.4159], ["Si", 1.0, 0.5, 0.3749], ["Si", 0.1667, 0.8333, 0.3749], ["Si", 0.0, 0.0, 0.3749], ["Si", 0.1667, 0.3333, 0.3749], ["Si", 0.3333, 0.6667, 0.3749], ["Si", 0.3333, 0.1667, 0.3749], ["Si", 0.5, 0.5, 0.3749], ["Si", 0.6667, 0.8333, 0.3749], ["Si", 0.5, 1.0, 0.3749], ["Si", 0.6667, 0.3333, 0.3749], ["Si", 0.8333, 0.6667, 0.3749], ["Si", 0.8333, 0.1667, 0.3749], ["C", 0.1667, 0.6667, 0.3613], ["C", 0.3333, 0.0, 0.3613], ["C", 0.1667, 0.1667, 0.3613], ["C", 0.3333, 0.5, 0.3613], ["C", 0.5, 0.8333, 0.3613], ["C", 0.5, 0.3333, 0.3613], ["C", 0.6667, 0.6667, 0.3613], ["C", 0.8333, 0.0, 0.3613], ["C", 0.6667, 0.1667, 0.3613], ["C", 0.8333, 0.5, 0.3613], ["C", 0.0, 0.8333, 0.3613], ["C", 0.0, 0.3333, 0.3613], ["H", 0.1667, 0.6667, 0.3381], ["H", 0.3333, 0.0, 0.3381], ["H", 0.1667, 0.1667, 0.3381], ["H", 0.3333, 0.5, 0.3381], ["H", 0.5, 0.8333, 0.3381], ["H", 0.5, 0.3333, 0.3381], ["H", 0.6667, 0.6667, 0.3381], ["H", 0.8333, 0.0, 0.3381], ["H", 0.6667, 0.1667, 0.3381], ["H", 0.8333, 0.5, 0.3381], ["H", 0.0, 0.8333, 0.3381], ["H", 0.0, 0.3333, 0.3381], ["Si", 0.0085, 0.5112, 0.9982], ["Si", 0.1668, 0.8367, 0.0015], ["Si", 0.9983, 0.0008, 0.001], ["Si", 0.1714, 0.3361, 0.0002], ["Si", 0.3358, 0.6765, 0.9997], ["Si", 0.332, 0.164, 0.0015], ["Si", 0.4968, 0.4971, 0.9986], ["Si", 0.6614, 0.8345, 0.0008], ["Si", 0.5048, 0.0062, 0.001], ["Si", 0.668, 0.3364, 0.0004], ["Si", 0.8288, 0.6722, 0.9988], ["Si", 0.84, 0.1711, 0.0001], ["C", 0.1688, 0.6714, 0.0143], ["C", 0.3352, 0.0014, 0.0144], ["C", 0.1657, 0.1666, 0.0143], ["C", 0.3351, 0.5052, 0.0121], ["C", 0.5005, 0.8382, 0.0145], ["C", 0.4987, 0.3332, 0.014], ["C", 0.6619, 0.6662, 0.0133], ["C", 0.8326, 0.0011, 0.0137], ["C", 0.6727, 0.1722, 0.0134], ["C", 0.8365, 0.5064, 0.0114], ["C", 0.9975, 0.8348, 0.0134], ["C", 0.0047, 0.3405, 0.0124], ["Si", 0.167, 0.6672, 0.0548], ["Si", 0.3338, 0.0003, 0.055], ["Si", 0.1663, 0.1664, 0.055], ["Si", 0.334, 0.5011, 0.054], ["Si", 0.4999, 0.8339, 0.0549], ["Si", 0.4996, 0.3334, 0.0547], ["Si", 0.6653, 0.6659, 0.0543], ["Si", 0.8333, 0.0001, 0.0547], ["Si", 0.6679, 0.1677, 0.0546], ["Si", 0.8342, 0.5015, 0.0537], ["Si", 0.9989, 0.8332, 0.0546], ["Si", 0.001, 0.3352, 0.0541], ["C", 0.1667, 0.5, 0.068], ["C", 0.3333, 0.8333, 0.068], ["C", 0.1667, 1.0, 0.068], ["C", 0.3333, 0.3333, 0.068], ["C", 0.5, 0.6667, 0.068], ["C", 0.5, 0.1667, 0.068], ["C", 0.6667, 0.5, 0.068], ["C", 0.8333, 0.8333, 0.068], ["C", 0.6667, 1.0, 0.068], ["C", 0.8333, 0.3333, 0.068], ["C", 0.0, 0.6667, 0.068], ["C", 0.0, 0.1667, 0.068], ["Si", 0.1667, 0.5, 0.1089], ["Si", 0.3333, 0.8333, 0.1089], ["Si", 0.1667, 1.0, 0.1089], ["Si", 0.3333, 0.3333, 0.1089], ["Si", 0.5, 0.6667, 0.1089], ["Si", 0.5, 0.1667, 0.1089], ["Si", 0.6667, 0.5, 0.1089], ["Si", 0.8333, 0.8333, 0.1089], ["Si", 0.6667, 1.0, 0.1089], ["Si", 0.8333, 0.3333, 0.1089], ["Si", 0.0, 0.6667, 0.1089], ["Si", 0.0, 0.1667, 0.1089], ["C", 0.1667, 0.6667, 0.1226], ["C", 0.3333, 0.0, 0.1226], ["C", 0.1667, 0.1667, 0.1226], ["C", 0.3333, 0.5, 0.1226], ["C", 0.5, 0.8333, 0.1226], ["C", 0.5, 0.3333, 0.1226], ["C", 0.6667, 0.6667, 0.1226], ["C", 0.8333, 0.0, 0.1226], ["C", 0.6667, 0.1667, 0.1226], ["C", 0.8333, 0.5, 0.1226], ["C", 0.0, 0.8333, 0.1226], ["C", 0.0, 0.3333, 0.1226], ["Si", 0.1667, 0.6667, 0.1634], ["Si", 0.3333, 0.0, 0.1634], ["Si", 0.1667, 0.1667, 0.1634], ["Si", 0.3333, 0.5, 0.1634], ["Si", 0.5, 0.8333, 0.1634], ["Si", 0.5, 0.3333, 0.1634], ["Si", 0.6667, 0.6667, 0.1634], ["Si", 0.8333, 0.0, 0.1634], ["Si", 0.6667, 0.1667, 0.1634], ["Si", 0.8333, 0.5, 0.1634], ["Si", 0.0, 0.8333, 0.1634], ["Si", 0.0, 0.3333, 0.1634], ["C", 1.0, 0.5, 0.1769], ["C", 0.1667, 0.8333, 0.1769], ["C", 0.0, 0.0, 0.1769], ["C", 0.1667, 0.3333, 0.1769], ["C", 0.3333, 0.6667, 0.1769], ["C", 0.3333, 0.1667, 0.1769], ["C", 0.5, 0.5, 0.1769], ["C", 0.6667, 0.8333, 0.1769], ["C", 0.5, 1.0, 0.1769], ["C", 0.6667, 0.3333, 0.1769], ["C", 0.8333, 0.6667, 0.1769], ["C", 0.8333, 0.1667, 0.1769], ["Si", 1.0, 0.5, 0.2178], ["Si", 0.1667, 0.8333, 0.2178], ["Si", 0.0, 0.0, 0.2178], ["Si", 0.1667, 0.3333, 0.2178], ["Si", 0.3333, 0.6667, 0.2178], ["Si", 0.3333, 0.1667, 0.2178], ["Si", 0.5, 0.5, 0.2178], ["Si", 0.6667, 0.8333, 0.2178], ["Si", 0.5, 1.0, 0.2178], ["Si", 0.6667, 0.3333, 0.2178], ["Si", 0.8333, 0.6667, 0.2178], ["Si", 0.8333, 0.1667, 0.2178], ["C", 0.1667, 0.6667, 0.2315], ["C", 0.3333, 0.0, 0.2315], ["C", 0.1667, 0.1667, 0.2315], ["C", 0.3333, 0.5, 0.2315], ["C", 0.5, 0.8333, 0.2315], ["C", 0.5, 0.3333, 0.2315], ["C", 0.6667, 0.6667, 0.2315], ["C", 0.8333, 0.0, 0.2315], ["C", 0.6667, 0.1667, 0.2315], ["C", 0.8333, 0.5, 0.2315], ["C", 0.0, 0.8333, 0.2315], ["C", 0.0, 0.3333, 0.2315], ["H", 0.1667, 0.6667, 0.2546], ["H", 0.3333, 0.0, 0.2546], ["H", 0.1667, 0.1667, 0.2546], ["H", 0.3333, 0.5, 0.2546], ["H", 0.5, 0.8333, 0.2546], ["H", 0.5, 0.3333, 0.2546], ["H", 0.6667, 0.6667, 0.2546], ["H", 0.8333, 0.0, 0.2546], ["H", 0.6667, 0.1667, 0.2546], ["H", 0.8333, 0.5, 0.2546], ["H", 0.0, 0.8333, 0.2546], ["H", 0.0, 0.3333, 0.2546], ["Si", 0.9024, 0.3718, 0.7045], ["Si", 0.6566, 0.6945, 0.8488], ["O", 0.681, 0.8274, 0.6282], ["N", 0.1878, 0.7596, 0.7914], ["O", 0.3025, 0.59, 0.8833], ["N", 0.386, 0.3175, 0.6787], ["N", 0.7605, 0.9162, 0.7326], ["O", 0.1504, 0.9611, 0.9145], ["O", 0.7792, 0.382, 0.8754], ["N", 0.6995, 0.0647, 0.7786], ["N", 0.1401, 0.7792, 0.7283], ["N", 0.3214, 0.1495, 0.9628], ["N", 0.3118, 0.0826, 0.8666], ["O", 0.1551, 0.3574, 0.6323], ["O", 0.0356, 0.8161, 0.8674], ["O", 0.8829, 0.4944, 0.7218], ["N", 0.6549, 0.3353, 0.9632], ["O", 0.7624, 0.0483, 0.8807], ["Si", 0.503, 0.8561, 0.9484], ["Si", 0.9767, 0.6742, 0.6446], ["Si", 0.0151, 0.1859, 0.9488], ["N", 0.075, 0.439, 0.6871], ["Si", 0.7503, 0.079, 0.741], ["N", 0.0326, 0.4066, 0.8668], ["Si", 0.9218, 0.911, 0.742], ["N", 0.623, 0.1169, 0.7253], ["N", 0.4886, 0.1349, 0.6754], ["O", 0.5893, 0.7696, 0.8688], ["N", 0.1789, 0.3133, 0.9629], ["O", 0.0405, 0.1815, 0.6787], ["Si", 0.5158, 0.9674, 0.7906], ["N", 0.5273, 0.2766, 0.7668], ["Si", 0.4147, 0.6064, 0.8069], ["Si", 0.0743, 0.2928, 0.7065], ["Si", 0.4228, 0.3923, 0.846], ["Si", 0.2238, 0.1814, 0.7382], ["Si", 0.1381, 0.9777, 0.8788], ["N", 0.2344, 0.2024, 0.7736], ["N", 0.7877, 0.2321, 0.8276], ["Si", 0.4983, 0.152, 0.6398], ["N", 0.8654, 0.1936, 0.6304], ["O", 0.0463, 0.5483, 0.9629], ["N", 0.5111, 0.5654, 0.8314], ["Si", 0.4824, 0.1319, 0.746], ["N", 0.0173, 0.2087, 0.9133], ["N", 0.4095, 0.497, 0.7785], ["N", 0.0022, 0.9086, 0.7739], ["Si", 0.1819, 0.6999, 0.9487], ["O", 0.3009, 0.799, 0.8565], ["N", 0.3417, 0.1278, 0.7254], ["Si", 0.3972, 0.4543, 0.6957], ["N", 0.7957, 0.6746, 0.9611], ["N", 0.4913, 0.8493, 0.911], ["O", 0.6912, 0.7214, 0.6782], ["N", 0.3193, 0.6811, 0.6351], ["Si", 0.1656, 0.2462, 0.889], ["N", 0.0365, 0.0462, 0.6304], ["Si", 0.3684, 0.5407, 0.7457], ["N", 0.8289, 0.6767, 0.6307], ["N", 0.1611, 0.8392, 0.964], ["Si", 0.9073, 0.0522, 0.8943], ["N", 0.5113, 0.5914, 0.7211], ["Si", 0.6212, 0.1097, 0.6887], ["Si", 0.2007, 0.4782, 0.8567], ["Si", 0.8353, 0.1483, 0.8045], ["O", 0.3029, 0.6519, 0.7486], ["N", 0.2517, 0.5647, 0.8239], ["N", 0.5274, 0.5339, 0.6312], ["Si", 0.6886, 0.7386, 0.7136], ["Si", 0.6484, 0.8866, 0.894], ["O", 0.2019, 0.7263, 0.9141], ["Si", 0.3426, 0.0947, 0.8286], ["N", 0.4751, 0.9887, 0.6279], ["N", 0.753, 0.619, 0.8629], ["N", 0.9944, 0.9961, 0.9608], ["N", 0.9784, 0.1344, 0.8024], ["Si", 0.5299, 0.1683, 0.9472], ["O", 0.3336, 0.1387, 0.6275], ["Si", 0.0766, 0.8331, 0.797], ["Si", 0.6728, 0.6798, 0.6437], ["Si", 0.4301, 0.8545, 0.6541], ["O", 0.3436, 0.5459, 0.6768], ["N", 0.4888, 0.4649, 0.9603], ["N", 0.5121, 0.1682, 0.9131], ["Si", 0.207, 0.5188, 0.6577], ["N", 0.3414, 0.7145, 0.9628], ["Si", 0.2611, 0.7841, 0.7558], ["Si", 0.9548, 0.6681, 0.7163], ["N", 0.2567, 0.3537, 0.8601], ["Si", 0.8208, 0.3241, 0.6434], ["O", 0.4493, 0.0324, 0.8166], ["N", 0.3016, 0.263, 0.9121], ["Si", 0.1621, 0.9848, 0.9484], ["N", 0.5197, 0.0169, 0.9635], ["O", 0.8083, 0.8278, 0.835], ["N", 0.917, 0.2433, 0.7267], ["Si", 0.3245, 0.7466, 0.8896], ["N", 0.4123, 0.9545, 0.7605], ["N", 0.4059, 0.2751, 0.8196], ["Si", 0.8702, 0.3338, 0.855], ["O", 0.584, 0.9495, 0.6743], ["N", 0.1985, 0.0014, 0.6782], ["N", 0.5165, 0.3663, 0.8725], ["Si", 0.4178, 0.2129, 0.8922], ["Si", 0.1811, 0.8392, 0.6919], ["O", 0.3142, 0.8211, 0.6804], ["O", 0.8732, 0.1742, 0.9648], ["Si", 0.0891, 0.0762, 0.7937], ["Si", 0.662, 0.4958, 0.9488], ["N", 0.0506, 0.0726, 0.8748], ["Si", 0.0124, 0.1842, 0.6446], ["N", 0.1302, 0.8327, 0.6293], ["N", 0.7949, 0.8894, 0.9132], ["N", 0.6585, 0.2989, 0.6283], ["Si", 0.3566, 0.16, 0.6895], ["N", 0.6519, 0.8396, 0.9632], ["O", 0.6972, 0.5055, 0.9154], ["N", 0.2479, 0.3607, 0.7242], ["N", 0.8486, 0.7402, 0.7261], ["N", 0.7781, 0.2737, 0.6786], ["Si", 0.4135, 0.3179, 0.7835], ["Si", 0.1591, 0.9962, 0.643], ["Si", 0.2896, 0.741, 0.8212], ["Si", 0.9004, 0.7464, 0.8453], ["N", 0.9684, 0.5038, 0.6329], ["O", 0.0556, 0.0693, 0.728], ["O", 0.9511, 0.7011, 0.8165], ["N", 0.0108, 0.7043, 0.6804], ["Si", 0.8002, 0.8357, 0.9476], ["Si", 0.6914, 0.4644, 0.8813], ["N", 0.167, 0.9959, 0.8158], ["Si", 0.3295, 0.3127, 0.9474], ["N", 0.4588, 0.7934, 0.8047]]}, "structure_after_r2scan": {"lattice_angstrom": [[9.228, 5.328, 0.0], [-9.228, 5.328, 0.0], [0.0, 0.0, 46.234]], "sites_fractional": [["Si", 0.9936, 0.4998, 0.5937], ["Si", 0.1601, 0.8308, 0.592], ["Si", 0.0021, 0.0032, 0.5924], ["Si", 0.1695, 0.3419, 0.5931], ["Si", 0.331, 0.6669, 0.5966], ["Si", 0.3337, 0.1645, 0.5902], ["Si", 0.5058, 0.5058, 0.5959], ["Si", 0.6687, 0.83, 0.593], ["Si", 0.4957, 0.9916, 0.5911], ["Si", 0.6644, 0.3287, 0.5916], ["Si", 0.8287, 0.6668, 0.5927], ["Si", 0.8363, 0.1664, 0.5926], ["C", 0.1641, 0.6647, 0.5807], ["C", 0.3297, 0.9963, 0.5778], ["C", 0.169, 0.1721, 0.5795], ["C", 0.3348, 0.5033, 0.5812], ["C", 0.4985, 0.8273, 0.5801], ["C", 0.4988, 0.3329, 0.5798], ["C", 0.6669, 0.6669, 0.5778], ["C", 0.8344, 0.0003, 0.5796], ["C", 0.6663, 0.1617, 0.5785], ["C", 0.83, 0.499, 0.579], ["C", 0.9972, 0.8346, 0.5784], ["C", 0.001, 0.3366, 0.5794], ["Si", 0.1662, 0.6658, 0.539], ["Si", 0.3323, 0.999, 0.5376], ["Si", 0.1675, 0.1684, 0.5381], ["Si", 0.3337, 0.5011, 0.5394], ["Si", 0.4992, 0.8311, 0.5388], ["Si", 0.4999, 0.3339, 0.5386], ["Si", 0.6668, 0.6666, 0.5382], ["Si", 0.8333, 0.9996, 0.5385], ["Si", 0.6669, 0.1654, 0.5381], ["Si", 0.8325, 0.4999, 0.5383], ["Si", 0.9987, 0.8336, 0.5381], ["Si", 0.0006, 0.3348, 0.5384], ["C", 0.1667, 0.5, 0.5248], ["C", 0.3333, 0.8333, 0.5248], ["C", 0.1667, 1.0, 0.5248], ["C", 0.3333, 0.3333, 0.5248], ["C", 0.5, 0.6667, 0.5248], ["C", 0.5, 0.1667, 0.5248], ["C", 0.6667, 0.5, 0.5248], ["C", 0.8333, 0.8333, 0.5248], ["C", 0.6667, 1.0, 0.5248], ["C", 0.8333, 0.3333, 0.5248], ["C", 0.0, 0.6667, 0.5248], ["C", 0.0, 0.1667, 0.5248], ["Si", 0.1667, 0.5, 0.4838], ["Si", 0.3333, 0.8333, 0.4838], ["Si", 0.1667, 1.0, 0.4838], ["Si", 0.3333, 0.3333, 0.4838], ["Si", 0.5, 0.6667, 0.4838], ["Si", 0.5, 0.1667, 0.4838], ["Si", 0.6667, 0.5, 0.4838], ["Si", 0.8333, 0.8333, 0.4838], ["Si", 0.6667, 1.0, 0.4838], ["Si", 0.8333, 0.3333, 0.4838], ["Si", 0.0, 0.6667, 0.4838], ["Si", 0.0, 0.1667, 0.4838], ["C", 0.1667, 0.6667, 0.4702], ["C", 0.3333, 0.0, 0.4702], ["C", 0.1667, 0.1667, 0.4702], ["C", 0.3333, 0.5, 0.4702], ["C", 0.5, 0.8333, 0.4702], ["C", 0.5, 0.3333, 0.4702], ["C", 0.6667, 0.6667, 0.4702], ["C", 0.8333, 0.0, 0.4702], ["C", 0.6667, 0.1667, 0.4702], ["C", 0.8333, 0.5, 0.4702], ["C", 0.0, 0.8333, 0.4702], ["C", 0.0, 0.3333, 0.4702], ["Si", 0.1667, 0.6667, 0.4293], ["Si", 0.3333, 0.0, 0.4293], ["Si", 0.1667, 0.1667, 0.4293], ["Si", 0.3333, 0.5, 0.4293], ["Si", 0.5, 0.8333, 0.4293], ["Si", 0.5, 0.3333, 0.4293], ["Si", 0.6667, 0.6667, 0.4293], ["Si", 0.8333, 0.0, 0.4293], ["Si", 0.6667, 0.1667, 0.4293], ["Si", 0.8333, 0.5, 0.4293], ["Si", 0.0, 0.8333, 0.4293], ["Si", 0.0, 0.3333, 0.4293], ["C", 1.0, 0.5, 0.4159], ["C", 0.1667, 0.8333, 0.4159], ["C", 0.0, 0.0, 0.4159], ["C", 0.1667, 0.3333, 0.4159], ["C", 0.3333, 0.6667, 0.4159], ["C", 0.3333, 0.1667, 0.4159], ["C", 0.5, 0.5, 0.4159], ["C", 0.6667, 0.8333, 0.4159], ["C", 0.5, 1.0, 0.4159], ["C", 0.6667, 0.3333, 0.4159], ["C", 0.8333, 0.6667, 0.4159], ["C", 0.8333, 0.1667, 0.4159], ["Si", 1.0, 0.5, 0.3749], ["Si", 0.1667, 0.8333, 0.3749], ["Si", 0.0, 0.0, 0.3749], ["Si", 0.1667, 0.3333, 0.3749], ["Si", 0.3333, 0.6667, 0.3749], ["Si", 0.3333, 0.1667, 0.3749], ["Si", 0.5, 0.5, 0.3749], ["Si", 0.6667, 0.8333, 0.3749], ["Si", 0.5, 1.0, 0.3749], ["Si", 0.6667, 0.3333, 0.3749], ["Si", 0.8333, 0.6667, 0.3749], ["Si", 0.8333, 0.1667, 0.3749], ["C", 0.1667, 0.6667, 0.3613], ["C", 0.3333, 0.0, 0.3613], ["C", 0.1667, 0.1667, 0.3613], ["C", 0.3333, 0.5, 0.3613], ["C", 0.5, 0.8333, 0.3613], ["C", 0.5, 0.3333, 0.3613], ["C", 0.6667, 0.6667, 0.3613], ["C", 0.8333, 0.0, 0.3613], ["C", 0.6667, 0.1667, 0.3613], ["C", 0.8333, 0.5, 0.3613], ["C", 0.0, 0.8333, 0.3613], ["C", 0.0, 0.3333, 0.3613], ["H", 0.1667, 0.6667, 0.3381], ["H", 0.3333, 0.0, 0.3381], ["H", 0.1667, 0.1667, 0.3381], ["H", 0.3333, 0.5, 0.3381], ["H", 0.5, 0.8333, 0.3381], ["H", 0.5, 0.3333, 0.3381], ["H", 0.6667, 0.6667, 0.3381], ["H", 0.8333, 0.0, 0.3381], ["H", 0.6667, 0.1667, 0.3381], ["H", 0.8333, 0.5, 0.3381], ["H", 0.0, 0.8333, 0.3381], ["H", 0.0, 0.3333, 0.3381], ["Si", 0.0083, 0.5079, 0.9981], ["Si", 0.1663, 0.8328, 0.0013], ["Si", 0.9979, 0.9976, 0.0009], ["Si", 0.1705, 0.3325, 0.9997], ["Si", 0.3356, 0.6731, 0.9996], ["Si", 0.3303, 0.1599, 0.0012], ["Si", 0.4964, 0.4931, 0.9982], ["Si", 0.661, 0.831, 0.0007], ["Si", 0.5046, 0.0022, 0.0008], ["Si", 0.6675, 0.3322, 0.0005], ["Si", 0.8283, 0.6677, 0.9988], ["Si", 0.8396, 0.1676, 0.9999], ["C", 0.1685, 0.6682, 0.0144], ["C", 0.3349, 0.9981, 0.0143], ["C", 0.165, 0.1641, 0.0144], ["C", 0.3347, 0.5018, 0.0119], ["C", 0.5003, 0.8348, 0.0146], ["C", 0.4981, 0.3298, 0.014], ["C", 0.6617, 0.663, 0.0134], ["C", 0.8321, 0.9979, 0.0137], ["C", 0.6723, 0.1686, 0.0135], ["C", 0.8362, 0.5027, 0.0116], ["C", 0.9973, 0.8317, 0.0135], ["C", 0.0042, 0.3376, 0.0123], ["Si", 0.167, 0.6668, 0.0547], ["Si", 0.3338, 0.9997, 0.0548], ["Si", 0.1661, 0.1659, 0.0548], ["Si", 0.3339, 0.5005, 0.0538], ["Si", 0.4999, 0.8335, 0.0548], ["Si", 0.4993, 0.3327, 0.0545], ["Si", 0.665, 0.6653, 0.0542], ["Si", 0.8331, 0.9995, 0.0546], ["Si", 0.6679, 0.1671, 0.0544], ["Si", 0.8343, 0.501, 0.0536], ["Si", 0.9989, 0.8327, 0.0545], ["Si", 0.001, 0.3348, 0.0539], ["C", 0.1667, 0.5, 0.068], ["C", 0.3333, 0.8333, 0.068], ["C", 0.1667, 1.0, 0.068], ["C", 0.3333, 0.3333, 0.068], ["C", 0.5, 0.6667, 0.068], ["C", 0.5, 0.1667, 0.068], ["C", 0.6667, 0.5, 0.068], ["C", 0.8333, 0.8333, 0.068], ["C", 0.6667, 1.0, 0.068], ["C", 0.8333, 0.3333, 0.068], ["C", 0.0, 0.6667, 0.068], ["C", 0.0, 0.1667, 0.068], ["Si", 0.1667, 0.5, 0.1089], ["Si", 0.3333, 0.8333, 0.1089], ["Si", 0.1667, 1.0, 0.1089], ["Si", 0.3333, 0.3333, 0.1089], ["Si", 0.5, 0.6667, 0.1089], ["Si", 0.5, 0.1667, 0.1089], ["Si", 0.6667, 0.5, 0.1089], ["Si", 0.8333, 0.8333, 0.1089], ["Si", 0.6667, 1.0, 0.1089], ["Si", 0.8333, 0.3333, 0.1089], ["Si", 0.0, 0.6667, 0.1089], ["Si", 0.0, 0.1667, 0.1089], ["C", 0.1667, 0.6667, 0.1226], ["C", 0.3333, 0.0, 0.1226], ["C", 0.1667, 0.1667, 0.1226], ["C", 0.3333, 0.5, 0.1226], ["C", 0.5, 0.8333, 0.1226], ["C", 0.5, 0.3333, 0.1226], ["C", 0.6667, 0.6667, 0.1226], ["C", 0.8333, 0.0, 0.1226], ["C", 0.6667, 0.1667, 0.1226], ["C", 0.8333, 0.5, 0.1226], ["C", 0.0, 0.8333, 0.1226], ["C", 0.0, 0.3333, 0.1226], ["Si", 0.1667, 0.6667, 0.1634], ["Si", 0.3333, 0.0, 0.1634], ["Si", 0.1667, 0.1667, 0.1634], ["Si", 0.3333, 0.5, 0.1634], ["Si", 0.5, 0.8333, 0.1634], ["Si", 0.5, 0.3333, 0.1634], ["Si", 0.6667, 0.6667, 0.1634], ["Si", 0.8333, 0.0, 0.1634], ["Si", 0.6667, 0.1667, 0.1634], ["Si", 0.8333, 0.5, 0.1634], ["Si", 0.0, 0.8333, 0.1634], ["Si", 0.0, 0.3333, 0.1634], ["C", 1.0, 0.5, 0.1769], ["C", 0.1667, 0.8333, 0.1769], ["C", 0.0, 0.0, 0.1769], ["C", 0.1667, 0.3333, 0.1769], ["C", 0.3333, 0.6667, 0.1769], ["C", 0.3333, 0.1667, 0.1769], ["C", 0.5, 0.5, 0.1769], ["C", 0.6667, 0.8333, 0.1769], ["C", 0.5, 1.0, 0.1769], ["C", 0.6667, 0.3333, 0.1769], ["C", 0.8333, 0.6667, 0.1769], ["C", 0.8333, 0.1667, 0.1769], ["Si", 1.0, 0.5, 0.2178], ["Si", 0.1667, 0.8333, 0.2178], ["Si", 0.0, 0.0, 0.2178], ["Si", 0.1667, 0.3333, 0.2178], ["Si", 0.3333, 0.6667, 0.2178], ["Si", 0.3333, 0.1667, 0.2178], ["Si", 0.5, 0.5, 0.2178], ["Si", 0.6667, 0.8333, 0.2178], ["Si", 0.5, 1.0, 0.2178], ["Si", 0.6667, 0.3333, 0.2178], ["Si", 0.8333, 0.6667, 0.2178], ["Si", 0.8333, 0.1667, 0.2178], ["C", 0.1667, 0.6667, 0.2315], ["C", 0.3333, 0.0, 0.2315], ["C", 0.1667, 0.1667, 0.2315], ["C", 0.3333, 0.5, 0.2315], ["C", 0.5, 0.8333, 0.2315], ["C", 0.5, 0.3333, 0.2315], ["C", 0.6667, 0.6667, 0.2315], ["C", 0.8333, 0.0, 0.2315], ["C", 0.6667, 0.1667, 0.2315], ["C", 0.8333, 0.5, 0.2315], ["C", 0.0, 0.8333, 0.2315], ["C", 0.0, 0.3333, 0.2315], ["H", 0.1667, 0.6667, 0.2546], ["H", 0.3333, 0.0, 0.2546], ["H", 0.1667, 0.1667, 0.2546], ["H", 0.3333, 0.5, 0.2546], ["H", 0.5, 0.8333, 0.2546], ["H", 0.5, 0.3333, 0.2546], ["H", 0.6667, 0.6667, 0.2546], ["H", 0.8333, 0.0, 0.2546], ["H", 0.6667, 0.1667, 0.2546], ["H", 0.8333, 0.5, 0.2546], ["H", 0.0, 0.8333, 0.2546], ["H", 0.0, 0.3333, 0.2546], ["Si", 0.9064, 0.3616, 0.7045], ["Si", 0.6598, 0.6792, 0.849], ["O", 0.6825, 0.8226, 0.6281], ["N", 0.1901, 0.7468, 0.7911], ["O", 0.3009, 0.5773, 0.8838], ["N", 0.3934, 0.3104, 0.6786], ["N", 0.7646, 0.9065, 0.7323], ["O", 0.1477, 0.9509, 0.9146], ["O", 0.7802, 0.3657, 0.8761], ["N", 0.7022, 0.0533, 0.7785], ["N", 0.1427, 0.7674, 0.728], ["N", 0.3138, 0.1419, 0.9631], ["N", 0.3123, 0.0708, 0.8668], ["O", 0.1569, 0.3502, 0.6318], ["O", 0.0386, 0.8037, 0.8677], ["O", 0.8864, 0.4845, 0.7213], ["N", 0.6579, 0.3306, 0.9632], ["O", 0.7617, 0.033, 0.8802], ["Si", 0.5043, 0.8493, 0.9481], ["Si", 0.9776, 0.6694, 0.6447], ["Si", 0.0135, 0.1788, 0.9485], ["N", 0.0785, 0.4286, 0.6867], ["Si", 0.7528, 0.0678, 0.7411], ["N", 0.0338, 0.3868, 0.8669], ["Si", 0.9248, 0.9001, 0.742], ["N", 0.6263, 0.1059, 0.7252], ["N", 0.4918, 0.1263, 0.6756], ["O", 0.5909, 0.751, 0.8696], ["N", 0.1772, 0.3077, 0.9625], ["O", 0.045, 0.1737, 0.6783], ["Si", 0.5181, 0.9553, 0.7905], ["N", 0.5329, 0.2672, 0.7664], ["Si", 0.4179, 0.5942, 0.8071], ["Si", 0.0787, 0.2825, 0.7066], ["Si", 0.4253, 0.3793, 0.8459], ["Si", 0.2264, 0.1682, 0.7385], ["Si", 0.1385, 0.9665, 0.8786], ["N", 0.2384, 0.19, 0.7737], ["N", 0.7866, 0.2138, 0.8282], ["Si", 0.4996, 0.1473, 0.6403], ["N", 0.8682, 0.19, 0.6301], ["O", 0.0472, 0.5436, 0.963], ["N", 0.5152, 0.5524, 0.8312], ["Si", 0.4853, 0.1212, 0.7462], ["N", 0.0145, 0.196, 0.9131], ["N", 0.4128, 0.4844, 0.7787], ["N", 0.0059, 0.8962, 0.7737], ["Si", 0.1821, 0.6952, 0.9486], ["O", 0.3023, 0.7869, 0.8564], ["N", 0.3425, 0.1135, 0.7254], ["Si", 0.3998, 0.4438, 0.6962], ["N", 0.7945, 0.6673, 0.9612], ["N", 0.4922, 0.8386, 0.9108], ["O", 0.6922, 0.7139, 0.6783], ["N", 0.3212, 0.6751, 0.6353], ["Si", 0.1645, 0.2363, 0.8884], ["N", 0.0378, 0.0409, 0.63], ["Si", 0.3724, 0.5299, 0.7463], ["N", 0.8303, 0.6727, 0.6305], ["N", 0.1599, 0.8334, 0.9639], ["Si", 0.9073, 0.0395, 0.8939], ["N", 0.5139, 0.5815, 0.7213], ["Si", 0.6249, 0.1014, 0.6888], ["Si", 0.2024, 0.4654, 0.8565], ["Si", 0.8375, 0.1347, 0.8046], ["O", 0.305, 0.6398, 0.7485], ["N", 0.2555, 0.5537, 0.8242], ["N", 0.5298, 0.5294, 0.6308], ["Si", 0.6913, 0.7289, 0.7138], ["Si", 0.6482, 0.8724, 0.8937], ["O", 0.2031, 0.7184, 0.914], ["Si", 0.3447, 0.0817, 0.8287], ["N", 0.4749, 0.9838, 0.6278], ["N", 0.7572, 0.6043, 0.8629], ["N", 0.9925, 0.9897, 0.9608], ["N", 0.9798, 0.121, 0.8015], ["Si", 0.5448, 0.1648, 0.9464], ["O", 0.3344, 0.1336, 0.6275], ["Si", 0.0792, 0.8201, 0.7969], ["Si", 0.674, 0.6747, 0.6438], ["Si", 0.4324, 0.85, 0.6541], ["O", 0.3492, 0.5362, 0.6765], ["N", 0.4884, 0.4572, 0.96], ["N", 0.5127, 0.158, 0.913], ["Si", 0.2127, 0.5138, 0.6584], ["N", 0.3417, 0.7117, 0.9629], ["Si", 0.2642, 0.7727, 0.7558], ["Si", 0.9581, 0.6583, 0.7163], ["N", 0.2596, 0.3422, 0.8598], ["Si", 0.8223, 0.319, 0.6436], ["O", 0.4489, 0.0165, 0.8168], ["N", 0.2994, 0.2515, 0.9121], ["Si", 0.1608, 0.9792, 0.9483], ["N", 0.5245, 0.012, 0.9633], ["O", 0.811, 0.8138, 0.8354], ["N", 0.9204, 0.2326, 0.7261], ["Si", 0.3241, 0.7347, 0.8893], ["N", 0.4159, 0.9423, 0.7602], ["N", 0.4096, 0.2615, 0.8197], ["Si", 0.8706, 0.3164, 0.8555], ["O", 0.5868, 0.9419, 0.6739], ["N", 0.2015, 0.995, 0.678], ["N", 0.5183, 0.3552, 0.873], ["Si", 0.4169, 0.202, 0.8922], ["Si", 0.1833, 0.8331, 0.6922], ["O", 0.3161, 0.8158, 0.6802], ["O", 0.8729, 0.1691, 0.9648], ["Si", 0.0927, 0.0638, 0.7936], ["Si", 0.6617, 0.4888, 0.9484], ["N", 0.0505, 0.0608, 0.8745], ["Si", 0.0138, 0.1784, 0.6446], ["N", 0.1299, 0.8274, 0.6289], ["N", 0.7955, 0.8778, 0.9132], ["N", 0.6594, 0.2936, 0.6283], ["Si", 0.3609, 0.1526, 0.6899], ["N", 0.6517, 0.8324, 0.9631], ["O", 0.6995, 0.4947, 0.9155], ["N", 0.2516, 0.3497, 0.7242], ["N", 0.8515, 0.7306, 0.7255], ["N", 0.7811, 0.2662, 0.6784], ["Si", 0.419, 0.3057, 0.7836], ["Si", 0.1589, 0.9898, 0.6433], ["Si", 0.2923, 0.7292, 0.8209], ["Si", 0.9037, 0.7325, 0.8454], ["N", 0.9669, 0.4989, 0.6324], ["O", 0.0584, 0.0582, 0.728], ["O", 0.9545, 0.6881, 0.8166], ["N", 0.0132, 0.6979, 0.6803], ["Si", 0.8, 0.8279, 0.9476], ["Si", 0.6936, 0.4502, 0.8813], ["N", 0.1691, 0.9826, 0.8159], ["Si", 0.327, 0.3038, 0.947], ["N", 0.4612, 0.7809, 0.8045]]}, "definitions": "The barrier for holes is the channel's valence edge less the insulator's, and that for electrons is the insulator's conduction edge less the channel's. By our own rule, the glass's valence edge passes over one filled level for every 20 anions, which in oxides usually puts it 0.2 to 0.7 eV under the highest, and with nitrogen can put it further. Its conduction edge passes over up to as many empty levels that are spread over fewer than ten atoms.", "run_times": ["r²SCAN and HSE06 on the channel's crystal (8 atoms): 8 s on 16 vCPUs (Intel Xeon).", "melt, quench and vibrations of the glass with PET-MAD, 6 runs (129 atoms): 2,822 to 3,154 s each on 4 vCPUs (AMD EPYC).", "r²SCAN relaxation of the glass in the DFT code, 5 runs (129 atoms): 83 to 142 s each on 16 vCPUs (AMD EPYC, Intel Xeon).", "levels of the glass in the DFT code, once with HSE06 and twice with dielectric-dependent PBE0, 5 runs (129 atoms): 141 to 441 s each on 16 vCPUs (AMD EPYC, Intel Xeon).", "r²SCAN relaxation of the glass in the DFT code, with no result: 363 s on 16 vCPUs (Intel Xeon).", "melt and quench of the insulator on the channel with PET-MAD, 10 runs (301 atoms): 1,222 to 1,950 s each on 16 vCPUs (AMD EPYC).", "r²SCAN relaxation of the stack in the DFT code, 10 runs (397 atoms): 173 to 459 s each on 16 vCPUs (Intel Xeon)."]}